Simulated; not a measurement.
{"material": "amorphous SiO₂/largely crystalline HfO₂ with an oxide layer of 75% In and 25% La", "family": "dipole layers between amorphous silica and largely crystalline hafnia", "design": {"dopant": "La", "codopant": "In", "share": 75}, "added_cations_1e14_per_cm2": {"In": 5.44, "La": 1.81}, "method": "Learned potentials made this structure. NEP89 quenched the two films, and PET-MAD relaxed them, and then, with every mass set to 25 u, melted the middle of the stack at 5000 K, held it at 3200 K for 4.5 ps, cooled it to 1400 K in 9 ps and then to 100 K, and relaxed it. r²SCAN at 500 eV (PAW, Γ point, dipole correction) then relaxed it for up to 12 steps, towards 0.12 eV/Å. Atoms tagged 0 stayed where the potentials put them, and those tagged 2 moved as one body. The undoped stacks' and crystalline oxides' values were calculated beforehand in the DFT code, with the same PAW files. A threshold shift is the vacuum step of a blank, which is the same stack with a layer of HfO₂, less this stack's.", "check_against_measurements": "This method missed its check: for six elements, differences between mean shifts were 0.32 V off, where 0.25 was allowed and predicting no change gives 0.44. That supports a large change's direction, and not its size. The other quantities are unchecked. No measured shift was compared for In.", "limits": "There is no silicon channel, gate metal or fixed charge, and the layer was put at the interface by hand. The potentials have no explicit long-range electrostatics. PET-MAD's energies favour large dipoles more than r²SCAN's do, so it probably exaggerates differences between layers. The slab's free faces can set its gap. The melt's height is fixed by an assumed volume for each oxide, which the added thickness mostly repeats.", "note": "This is one small glass. Its step scatters from glass to glass by 0.6 to 1.2 V, depending on the layer, so only the mean of many is a prediction. A state's shares are as the DFT code divides it among the atoms, and another division would give other shares.", "zero_of_the_shifts": "The blank only adds HfO₂ to HfO₂, which should shift nothing, yet its vacuum step lies 0.26 ± 0.05 V from that of the stack with no layer, for an unknown cause. So the zero of these shifts is unsure by about that much, and those from the blank were mostly more negative than the measured ones. This layer's mean shift is negative from the blank and positive from the stack with no layer, so the calculation doesn't show which way it moves a threshold.", "threshold_shift_of_all_cells_V": {"mean": -0.252, "standard_error": 0.069, "cells": 127, "mean_from_the_stack_with_no_layer": 0.016}, "r2SCAN": {"vacuum_step_hafnia_less_silica_eV": 0.283, "slab_gap_eV": 2.314, "highest_filled_state_shares": {"O": 0.95, "Si": 0.0, "Hf": 0.05, "In": 0.0, "La": 0.0}, "lowest_empty_state_shares": {"O": 0.56, "Si": 0.07, "Hf": 0.01, "In": 0.36, "La": 0.01}, "threshold_shift_V": -1.905, "largest_force_left_eV_per_angstrom": 0.103, "dopants": {"In": {"effective_coordination_number": 4.34, "oxygen_bond_angstrom": 2.08, "share_of_its_oxygens_on_Si": 0.25, "share_of_its_oxygens_on_Hf": 0.71}, "La": {"effective_coordination_number": 4.67, "oxygen_bond_angstrom": 2.38, "share_of_its_oxygens_on_Si": 0.36, "share_of_its_oxygens_on_Hf": 0.64}}, "Si_O_Si_bridges": 43, "oxygens_on_one_Si": 10, "O_O_bonds": 0}, "structure_from_the_learned_potentials": {"cell_angstrom": [10.5, 10.5, 29.0], "elements": "O Si O Si O O O Si Si Si Si O O O O O O O Si O O O O O O O O Si Si O O O Si Si Si Si O O O O O Si O Si Si O O Si O O O Si Si Si O O Si O O O O O O O O O O Si Si O O Si O O O O Hf O Hf O Hf O O O O O O O Hf O O O O Hf O Hf Hf Hf Hf Hf O O O O O O O O Hf Hf O O O O O O O O Hf Hf O O Hf O Hf O O Hf O Hf O Hf O O Hf O Hf O Hf Hf O Hf O O In O O O O O O O O In In In O O In La La O O In", "tags": "11100011011101111000110011011101001011001111000111100000000100000100000112211211111112122112122122112222121111211122211212222222211211212212112211111111111111111111", "positions_angstrom": [[8.259, 4.899, 12.792], [2.356, 2.259, 15.149], [6.191, 2.999, 9.36], [8.991, 2.382, 6.475], [5.299, 9.043, 7.374], [9.316, 6.219, 5.389], [0.972, 2.432, 16.011], [9.402, 1.716, 11.237], [4.609, 7.704, 7.957], [0.311, 4.272, 10.329], [3.128, 1.339, 12.488], [1.91, 9.955, 10.24], [9.418, 9.768, 7.737], [5.39, 9.435, 11.642], [7.087, 5.479, 9.979], [0.321, 4.695, 11.921], [4.409, 5.016, 9.7], [3.86, 3.095, 8.263], [1.38, 1.75, 6.834], [6.755, 5.609, 5.382], [2.108, 2.126, 13.492], [4.745, 7.799, 9.566], [10.026, 8.776, 5.388], [5.055, 3.831, 6.123], [5.768, 4.062, 11.75], [8.009, 1.552, 10.444], [8.08, 2.36, 7.829], [4.759, 8.021, 11.193], [9.658, 4.138, 13.004], [8.575, 8.303, 12.15], [10.437, 7.407, 7.587], [10.354, 4.624, 17.908], [5.292, 5.45, 6.055], [2.692, 6.386, 6.406], [2.596, 0.779, 9.56], [8.342, 5.941, 9.015], [5.509, 6.859, 12.02], [9.714, 5.338, 9.708], [0.071, 2.704, 6.748], [8.96, 0.892, 5.771], [1.82, 4.364, 9.766], [2.155, 9.187, 11.665], [10.322, 2.701, 10.291], [9.853, 9.066, 11.571], [9.948, 10.167, 6.239], [8.339, 5.241, 7.574], [8.464, 3.611, 5.556], [7.218, 1.774, 9.048], [9.853, 0.215, 11.654], [3.152, 7.915, 11.603], [2.988, 0.883, 15.731], [4.161, 2.634, 6.741], [5.199, 0.071, 7.889], [8.218, 5.172, 5.955], [0.951, 0.298, 6.236], [2.693, 2.35, 6.069], [10.4, 7.28, 5.956], [2.547, 5.174, 7.499], [3.906, 0.121, 8.868], [10.16, 8.671, 10.029], [8.208, 7.57, 8.856], [5.4, 6.366, 7.422], [3.919, 6.022, 5.372], [6.625, 0.3, 8.597], [1.715, 1.569, 8.398], [2.9, 1.72, 10.888], [4.995, 1.237, 6.763], [9.597, 8.398, 8.587], [3.162, 4.442, 8.827], [3.12, 7.67, 7.3], [1.366, 6.71, 5.555], [5.822, 4.343, 10.204], [8.376, 9.675, 15.681], [1.708, 9.842, 23.624], [1.709, 6.344, 23.628], [4.658, 1.522, 12.974], [4.095, 4.754, 19.478], [1.706, 2.842, 23.624], [4.219, 1.018, 19.468], [0.007, 6.334, 20.039], [9.843, 8.351, 16.17], [8.105, 2.677, 19.549], [2.714, 1.74, 18.267], [8.094, 6.472, 19.687], [5.6, 8.381, 17.936], [4.113, 4.594, 21.614], [7.58, 4.66, 17.991], [9.362, 4.6, 21.613], [2.859, 8.093, 23.2], [5.264, 9.85, 20.075], [10.405, 9.799, 20.07], [9.366, 8.092, 21.615], [3.034, 6.632, 19.343], [2.855, 1.093, 23.197], [6.634, 1.095, 21.811], [9.042, 4.59, 19.474], [0.273, 9.842, 22.094], [5.524, 6.344, 22.099], [4.034, 8.386, 19.288], [6.974, 9.959, 17.193], [9.359, 1.099, 21.612], [1.388, 4.594, 21.81], [9.399, 9.846, 23.562], [9.397, 2.847, 23.564], [5.444, 6.288, 19.78], [9.401, 6.344, 23.57], [8.106, 9.925, 18.952], [2.779, 10.262, 12.689], [9.305, 8.136, 19.448], [6.753, 6.498, 18.114], [6.638, 4.596, 21.808], [0.15, 1.012, 17.999], [0.115, 2.861, 19.923], [2.395, 4.365, 18.509], [4.109, 1.094, 21.614], [6.96, 6.344, 23.627], [4.15, 9.845, 23.572], [3.533, 6.359, 15.091], [1.053, 2.912, 18.073], [8.104, 1.095, 23.196], [2.82, 9.976, 19.256], [4.15, 6.342, 23.568], [8.109, 8.093, 23.198], [1.393, 8.094, 21.808], [2.855, 4.592, 23.198], [6.957, 2.846, 23.625], [6.64, 8.093, 21.81], [5.52, 2.845, 22.098], [6.959, 9.843, 23.625], [9.313, 0.991, 19.487], [0.103, 7.041, 14.98], [5.521, 9.843, 22.099], [7.87, 1.392, 16.965], [5.552, 0.901, 17.947], [0.27, 2.844, 22.095], [3.014, 8.64, 17.206], [8.107, 4.595, 23.198], [1.384, 1.093, 21.808], [2.005, 10.43, 17.256], [0.272, 6.345, 22.098], [5.057, 2.903, 19.934], [4.775, 4.78, 15.78], [4.115, 8.1, 21.617], [4.147, 2.844, 23.566], [5.853, 10.262, 13.457], [0.532, 9.924, 15.913], [0.247, 7.958, 17.951], [5.677, 9.553, 15.371], [9.337, 2.554, 12.64], [10.351, 4.237, 14.406], [0.756, 8.612, 12.283], [7.392, 1.106, 13.637], [5.944, 6.401, 16.201], [4.514, 7.986, 15.957], [1.267, 6.186, 18.428], [6.389, 2.833, 13.199], [3.089, 3.711, 15.252], [6.121, 3.696, 14.984], [6.622, 2.768, 18.023], [9.364, 1.242, 15.28], [1.579, 5.769, 14.052], [5.0, 4.302, 17.705], [8.191, 7.852, 17.5], [7.469, 6.578, 12.058]]}, "structure_after_r2SCAN": {"cell_angstrom": [10.5, 10.5, 29.0], "elements": "O Si O Si O O O Si Si Si Si O O O O O O O Si O O O O O O O O Si Si O O O Si Si Si Si O O O O O Si O Si Si O O Si O O O Si Si Si O O Si O O O O O O O O O O Si Si O O Si O O O O Hf O Hf O Hf O O O O O O O Hf O O O O Hf O Hf Hf Hf Hf Hf O O O O O O O O Hf Hf O O O O O O O O Hf Hf O O Hf O Hf O O Hf O Hf O Hf O O Hf O Hf O Hf Hf O Hf O O In O O O O O O O O In In In O O In La La O O In", "tags": "11100011011101111000110011011101001011001111000111100000000100000100000112211211111112122112122122112222121111211122211212222222211211212212112211111111111111111111", "positions_angstrom": [[8.227, 4.925, 12.542], [2.481, 2.622, 14.982], [6.189, 3.009, 9.376], [8.991, 2.382, 6.475], [5.299, 9.043, 7.374], [9.316, 6.219, 5.389], [1.115, 2.898, 15.822], [9.423, 1.789, 11.218], [4.609, 7.704, 7.957], [0.322, 4.325, 10.305], [3.164, 1.486, 12.427], [1.899, 10.02, 10.242], [9.418, 9.768, 7.737], [5.429, 9.57, 11.491], [7.071, 5.496, 9.938], [0.346, 4.803, 11.874], [4.414, 5.059, 9.633], [3.86, 3.095, 8.263], [1.38, 1.75, 6.834], [6.755, 5.609, 5.382], [2.174, 2.384, 13.351], [4.729, 7.802, 9.559], [10.026, 8.776, 5.388], [5.055, 3.831, 6.123], [5.646, 4.199, 11.721], [8.032, 1.58, 10.43], [8.08, 2.36, 7.829], [4.778, 8.138, 11.164], [9.649, 4.268, 12.91], [8.582, 8.429, 12.149], [10.437, 7.407, 7.587], [10.365, 5.132, 17.668], [5.292, 5.45, 6.055], [2.692, 6.386, 6.406], [2.613, 0.813, 9.552], [8.342, 5.941, 9.015], [5.533, 7.01, 12.038], [9.734, 5.387, 9.674], [0.071, 2.704, 6.748], [8.96, 0.892, 5.771], [1.83, 4.388, 9.755], [2.171, 9.308, 11.687], [10.313, 2.772, 10.234], [9.882, 9.15, 11.551], [9.948, 10.167, 6.239], [8.339, 5.241, 7.574], [8.464, 3.611, 5.556], [7.213, 1.784, 9.055], [9.906, 0.291, 11.598], [3.19, 8.059, 11.619], [3.077, 1.256, 15.605], [4.161, 2.634, 6.741], [5.199, 0.071, 7.889], [8.218, 5.172, 5.955], [0.951, 0.298, 6.236], [2.693, 2.35, 6.069], [10.4, 7.28, 5.956], [2.547, 5.174, 7.499], [3.906, 0.121, 8.868], [10.17, 8.679, 10.024], [8.208, 7.57, 8.856], [5.4, 6.366, 7.422], [3.919, 6.022, 5.372], [6.625, 0.3, 8.597], [1.715, 1.569, 8.398], [2.94, 1.799, 10.815], [4.995, 1.237, 6.763], [9.597, 8.398, 8.587], [3.162, 4.442, 8.827], [3.12, 7.67, 7.3], [1.366, 6.71, 5.555], [5.81, 4.384, 10.175], [8.392, 10.147, 15.497], [1.676, 10.369, 23.376], [1.677, 6.872, 23.38], [4.701, 1.653, 12.869], [4.07, 5.281, 19.258], [1.674, 3.369, 23.376], [4.219, 1.527, 19.234], [-0.01, 6.851, 19.776], [9.835, 8.81, 15.973], [8.077, 3.204, 19.306], [2.674, 2.218, 18.084], [8.064, 6.977, 19.455], [5.582, 8.846, 17.706], [4.081, 5.122, 21.366], [7.594, 5.168, 17.731], [9.33, 5.127, 21.365], [2.827, 8.62, 22.952], [5.256, 10.363, 19.821], [10.377, 10.336, 19.809], [9.334, 8.619, 21.367], [2.995, 7.135, 19.157], [2.823, 1.62, 22.949], [6.602, 1.622, 21.563], [9.036, 5.109, 19.229], [0.241, 10.37, 21.847], [5.492, 6.871, 21.851], [4.029, 8.874, 19.088], [6.946, 10.442, 16.972], [9.327, 1.626, 21.364], [1.356, 5.122, 21.562], [9.367, 10.374, 23.315], [9.365, 3.374, 23.316], [5.416, 6.807, 19.538], [9.369, 6.871, 23.322], [8.06, 10.404, 18.74], [2.757, 10.425, 12.681], [9.288, 8.66, 19.23], [6.753, 6.993, 17.884], [6.606, 5.123, 21.56], [0.072, 1.542, 17.71], [0.093, 3.366, 19.679], [2.413, 4.888, 18.211], [4.077, 1.621, 21.366], [6.928, 6.871, 23.379], [4.118, 10.372, 23.324], [3.455, 6.756, 14.975], [1.058, 3.415, 17.87], [8.073, 1.622, 22.948], [2.816, 10.465, 19.04], [4.118, 6.869, 23.32], [8.077, 8.62, 22.95], [1.361, 8.621, 21.56], [2.823, 5.119, 22.95], [6.925, 3.373, 23.377], [6.608, 8.62, 21.562], [5.488, 3.372, 21.85], [6.927, 10.37, 23.377], [9.252, 1.502, 19.236], [0.06, 7.4, 14.868], [5.489, 10.37, 21.851], [7.862, 1.855, 16.795], [5.529, 1.407, 17.687], [0.238, 3.372, 21.847], [2.983, 9.083, 17.019], [8.075, 5.122, 22.95], [1.352, 1.621, 21.56], [1.977, 10.878, 17.091], [0.24, 6.872, 21.85], [5.036, 3.419, 19.679], [4.829, 5.247, 15.572], [4.083, 8.627, 21.369], [4.115, 3.371, 23.319], [6.021, 10.459, 13.239], [0.556, 10.37, 15.68], [0.267, 8.535, 17.748], [5.712, 9.922, 15.172], [9.471, 2.657, 12.596], [10.188, 4.481, 14.358], [0.777, 8.695, 12.276], [7.455, 1.387, 13.449], [5.967, 6.891, 15.91], [4.463, 8.429, 15.765], [1.262, 6.719, 18.167], [6.334, 3.053, 13.206], [3.244, 4.059, 14.966], [6.214, 4.091, 14.899], [6.605, 3.281, 17.77], [9.459, 1.706, 15.199], [1.508, 6.029, 14.044], [5.011, 4.856, 17.488], [8.208, 8.322, 17.28], [7.478, 6.704, 12.062]]}, "run_times": ["melt and quench of 2 cells with the learned potential PET-MAD, 64 runs (164 atoms): 2,007 to 5,425 s each on 4 vCPUs (AMD EPYC, Intel Xeon).", "r²SCAN relaxation, 127 runs (164 atoms): 134 to 1,088 s each on 16 vCPUs (AMD EPYC, Intel Xeon).", "HSE06 single point, 4 runs (164 atoms): 428 to 749 s each on 16 vCPUs (AMD EPYC)."]}